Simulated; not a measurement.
{"formula": "Li2RuCdH6", "space_group": "Cm", "property": "refractive index and optical absorption", "method": {"name": "r²SCAN by independent particles, moved to HSE06's gap, without excitons, local fields, phonons or spin–orbit coupling", "program": "dft", "known_error": "In our tests on 54 crystals with direct gaps over 1.2 eV, it missed the refractive index measured below the gap by 3% on average, while Abbe numbers were about a quarter too high, and absorption near the edge was often only half the measured."}, "notes": ["If this gap lies between the filled and the empty d levels of Ru, excitations within that shell can absorb light far below it.", "The onsets share the error of HSE06's gap. In our tests on 13 compounds of Ru, Rh or Os without moments, to which it gave under 2.3 eV, HSE06's gap was always wider than the measured one, by 0.35 eV on average.", "Coordinates of k are in the reciprocal axes of the conventional cell.", "The remaining notes are on the crystal's structure and ground state.", "The gap in r²SCAN is typically 20 to 30% too narrow, by our tests."], "values": {"refractive_index_at_long_wavelengths": 1.83, "electronic_permittivity": 3.34, "refractive_index_at_589_nm": 1.88, "refractive_index_at_589_nm_by_polarisation": {"at 28° from b": 1.78, "at 33° from a": 1.78, "at 3° from c": 2.07}, "birefringence_at_long_wavelengths": 0.254, "birefringence_at_589_nm": 0.29, "abbe_number": 24, "onset_of_direct_absorption_at_1_per_μm_eV": 4.35, "onset_above_band_gap_eV": 0.56, "onset_of_direct_absorption_at_10_per_μm_eV": 5.0, "direct_absorption_at_589_nm_per_μm": 0, "efficiency_of_an_ideal_solar_cell_0.5_μm_thick_by_direct_absorption_percent": 0.0}, "structure": {"cell": {"a": 6.802, "b": 7.788, "c": 5.23, "beta": 104.77}, "sites": [["Li", "4b", 0, 0.2472, 0], ["Ru", "2a", 0.2514, 0, 0.9943], ["Cd", "2a", 0.2868, 0, 0.5062], ["H", "2a", 0.0101, 0, 0.0269], ["H", "2a", 0.5004, 0, 0.9885], ["H", "4b", 0.1738, 0.1586, 0.768], ["H", "4b", 0.3019, 0.1736, 0.1995]], "relaxed_in": "r²SCAN", "starting_structure": "a calculated one from the Alexandria database"}, "ground_state": {"method": "r²SCAN", "program": "dft", "energy_above_hull_meV_per_atom": 15, "magnetic_order": "none"}, "notes_on_the_results": {"notes": ["Every transition is moved up by 0.99 eV, which makes the least direct gap 4.29 eV, as in HSE06. The band gap in HSE06 is 3.79 eV, and without phonons nothing is absorbed between the two.", "The transition across r²SCAN's least direct gap, at the zone-boundary point k = (0.5, 0.5, −0.5), is weak: its Kane energy 2|p|²/m is 0.06 eV, as a mean over polarisations. The first transition at that point whose mean Kane energy is 1 eV or more lies 1.88 eV higher.", "Some polarisation reaches 1 per μm at 4.31 eV, and at 4.40 eV all of them do, a spread of 0.09 eV. The first polarisation lies perpendicular to the ab plane and the last along b, 90° apart.", "Up to 11 eV, the mean ε₂, smoothed by 0.1 eV, has peaks of 1.6 at 5.2 eV, 5.5 at 6.5 eV and 6.3 at 7.3 eV.", "The remaining notes are on the crystal's structure and ground state.", "The crystal's relaxation began in space group P1 with 10 atoms in the primitive cell, and ended within 0.03 Å of the higher symmetry of space group Cm."]}, "run_times": {"this_property": ["HSE06 single point with band energies (10 atoms, 75 k-points, bands at 7 k-points): 14 s on 16 vCPUs (Intel Xeon).", "r²SCAN single point with independent-particle optics (10 atoms, 144 k-points, 72-point k-mesh for the optics, 59 bands, k·p interpolation between the k-points): 61 s on 4 vCPUs (Intel Xeon).", "r²SCAN single point with independent-particle optics (10 atoms, 144 k-points, 1 k-point for the optics, 22 empty bands): 36 s on 4 vCPUs (Intel Xeon).", "Together these used 10 vCPU-minutes."]}}